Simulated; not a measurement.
{"series": "Ions by the loss of X from CFIX, in the gas", "what_changes": "the ligand X", "about": "These values are gathered from the members' own records, and the series may have further members that aren't given here. A pair of members is compared in the methods that have both. The methods disagree on it if two put it in opposite orders, each by more than any stated margin, and it's otherwise too close to tell if one is within that margin. Signs are counted likewise. A percentage is null where the mean size is within the margin. Agreement between methods doesn't show that they're right.", "quantities": [{"quantity": "the threshold at 0 K of dissociative attachment, with the electron on what is lost, in eV", "methods_and_checks": ["A threshold is the least energy that an electron has to bring for the parts at rest, with no barrier or resonance calculated, and a negative one means that the step gives out energy. Single points in PySCF, in a triple-zeta basis with diffuse functions (quadruple zeta for CCSD(T)), on ωB97X-D3(BJ) structures, with a shared spin–orbit shift and, unless the value is vertical, zero-point energy. A member may never have been made. Each ion has the lowest form that any start reached. Other isomers weren't searched for, and may lie lower. Thresholds of attachment aren't checked against measurements."], "members": [{"member": "e⁻ + CHFI → CFI + H⁻ (X = H)", "ωB97M-V": 2.56, "PBE0-D3(BJ)": 2.89, "r²SCAN-D4": 2.77, "B2GP-PLYP-D3(BJ)": 2.88, "CCSD(T)": 2.58}, {"member": "e⁻ + CFClI → CFI + Cl⁻ (X = Cl)", "ωB97M-V": -0.87, "PBE0-D3(BJ)": -0.56, "r²SCAN-D4": -0.65, "B2GP-PLYP-D3(BJ)": -0.76, "CCSD(T)": -0.9}, {"member": "e⁻ + CFBrI → CFI + Br⁻ (X = Br)", "ωB97M-V": -1.26, "PBE0-D3(BJ)": -0.97, "r²SCAN-D4": -1.04, "B2GP-PLYP-D3(BJ)": -1.12, "CCSD(T)": -1.3}], "agreement": {"margin": 0.05, "all methods": {"on_each_member's_sign": {"agree": 3, "disagree": 0}, "on_each_pair's_order": {"agree": 3, "disagree": 0}}, "PBE0-D3(BJ) against ωB97M-V": {"on_each_member's_sign": {"agree": 3, "disagree": 0}, "on_each_pair's_order": {"agree": 3, "disagree": 0}, "mean_difference": 0.31, "mean_absolute_difference_as_percent_of_the_mean_size": 19.8, "mean_absolute_difference_in_changes_between_members_as_percent_of_their_mean_size": 1.0}, "r²SCAN-D4 against ωB97M-V": {"on_each_member's_sign": {"agree": 3, "disagree": 0}, "on_each_pair's_order": {"agree": 3, "disagree": 0}, "mean_difference": 0.217, "mean_absolute_difference_as_percent_of_the_mean_size": 13.9, "mean_absolute_difference_in_changes_between_members_as_percent_of_their_mean_size": 0.3}, "B2GP-PLYP-D3(BJ) against ωB97M-V": {"on_each_member's_sign": {"agree": 3, "disagree": 0}, "on_each_pair's_order": {"agree": 3, "disagree": 0}, "mean_difference": 0.19, "mean_absolute_difference_as_percent_of_the_mean_size": 12.2, "mean_absolute_difference_in_changes_between_members_as_percent_of_their_mean_size": 5.5}, "CCSD(T) against ωB97M-V": {"on_each_member's_sign": {"agree": 3, "disagree": 0}, "on_each_pair's_order": {"agree": 3, "disagree": 0}, "mean_difference": -0.0167, "mean_absolute_difference_as_percent_of_the_mean_size": 1.9, "mean_absolute_difference_in_changes_between_members_as_percent_of_their_mean_size": 1.6}}}, {"quantity": "the threshold at 0 K of dissociative ionisation, in eV", "methods_and_checks": ["A threshold is the least energy that an electron has to bring for the parts at rest, with no barrier or resonance calculated, and a negative one means that the step gives out energy. Single points in PySCF, in a triple-zeta basis with diffuse functions (quadruple zeta for CCSD(T)), on ωB97X-D3(BJ) structures, with a shared spin–orbit shift and, unless the value is vertical, zero-point energy. A member may never have been made. Each ion has the lowest form that any start reached. Other isomers weren't searched for, and may lie lower. The check that follows covers only the members that are marked as within it. On 16 measured thresholds of dissociative ionisation (of halomethanes, three hydrides and three carbonyls), ωB97M-V is off by a mean of 0.25 eV (2.1%), which passes the limit of 3% that was set beforehand, as do its trends."], "members": [{"member": "e⁻ + CHFI → CFI⁺ + H + 2 e⁻ (X = H)", "ωB97M-V": 12.65, "PBE0-D3(BJ)": 12.62, "r²SCAN-D4": 12.56, "B2GP-PLYP-D3(BJ)": 12.57, "CCSD(T)": 12.61}, {"member": "e⁻ + CFClI → CFI⁺ + Cl + 2 e⁻ (X = Cl)", "ωB97M-V": 12.04, "PBE0-D3(BJ)": 12.11, "r²SCAN-D4": 12.04, "B2GP-PLYP-D3(BJ)": 11.93, "CCSD(T)": 11.93}, {"member": "e⁻ + CFBrI → CFI⁺ + Br + 2 e⁻ (X = Br)", "ωB97M-V": 11.29, "PBE0-D3(BJ)": 11.45, "r²SCAN-D4": 11.4, "B2GP-PLYP-D3(BJ)": 11.29, "CCSD(T)": 11.28}], "agreement": {"margin": 0.05, "all methods": {"on_each_member's_sign": {"agree": 3, "disagree": 0}, "on_each_pair's_order": {"agree": 3, "disagree": 0}}, "PBE0-D3(BJ) against ωB97M-V": {"on_each_member's_sign": {"agree": 3, "disagree": 0}, "on_each_pair's_order": {"agree": 3, "disagree": 0}, "mean_difference": 0.0667, "mean_absolute_difference_as_percent_of_the_mean_size": 0.7, "mean_absolute_difference_in_changes_between_members_as_percent_of_their_mean_size": 14.0}, "r²SCAN-D4 against ωB97M-V": {"on_each_member's_sign": {"agree": 3, "disagree": 0}, "on_each_pair's_order": {"agree": 3, "disagree": 0}, "mean_difference": 0.00667, "mean_absolute_difference_as_percent_of_the_mean_size": 0.6, "mean_absolute_difference_in_changes_between_members_as_percent_of_their_mean_size": 14.7}, "B2GP-PLYP-D3(BJ) against ωB97M-V": {"on_each_member's_sign": {"agree": 3, "disagree": 0}, "on_each_pair's_order": {"agree": 3, "disagree": 0}, "mean_difference": -0.0633, "mean_absolute_difference_as_percent_of_the_mean_size": 0.5, "mean_absolute_difference_in_changes_between_members_as_percent_of_their_mean_size": 8.1}, "CCSD(T) against ωB97M-V": {"on_each_member's_sign": {"agree": 3, "disagree": 0}, "on_each_pair's_order": {"agree": 3, "disagree": 0}, "mean_difference": -0.0533, "mean_absolute_difference_as_percent_of_the_mean_size": 0.4, "mean_absolute_difference_in_changes_between_members_as_percent_of_their_mean_size": 7.4}}}, {"quantity": "the threshold at 0 K of dissociative attachment, with the electron on what remains, in eV", "methods_and_checks": ["A threshold is the least energy that an electron has to bring for the parts at rest, with no barrier or resonance calculated, and a negative one means that the step gives out energy. Single points in PySCF, in a triple-zeta basis with diffuse functions (quadruple zeta for CCSD(T)), on ωB97X-D3(BJ) structures, with a shared spin–orbit shift and, unless the value is vertical, zero-point energy. A member may never have been made. Each ion has the lowest form that any start reached. Other isomers weren't searched for, and may lie lower. Thresholds of attachment aren't checked against measurements."], "members": [{"member": "e⁻ + CHFI → CFI⁻ + H (X = H)", "ωB97M-V": 1.74, "PBE0-D3(BJ)": 1.78, "r²SCAN-D4": 1.7, "B2GP-PLYP-D3(BJ)": 1.76, "CCSD(T)": 1.76}, {"member": "e⁻ + CFClI → CFI⁻ + Cl (X = Cl)", "ωB97M-V": 1.13, "PBE0-D3(BJ)": 1.27, "r²SCAN-D4": 1.17, "B2GP-PLYP-D3(BJ)": 1.12, "CCSD(T)": 1.08}, {"member": "e⁻ + CFBrI → CFI⁻ + Br (X = Br)", "ωB97M-V": 0.38, "PBE0-D3(BJ)": 0.6, "r²SCAN-D4": 0.53, "B2GP-PLYP-D3(BJ)": 0.48, "CCSD(T)": 0.42}], "agreement": {"margin": 0.05, "all methods": {"on_each_member's_sign": {"agree": 3, "disagree": 0}, "on_each_pair's_order": {"agree": 3, "disagree": 0}}, "PBE0-D3(BJ) against ωB97M-V": {"on_each_member's_sign": {"agree": 3, "disagree": 0}, "on_each_pair's_order": {"agree": 3, "disagree": 0}, "mean_difference": 0.133, "mean_absolute_difference_as_percent_of_the_mean_size": 12.3, "mean_absolute_difference_in_changes_between_members_as_percent_of_their_mean_size": 13.2}, "r²SCAN-D4 against ωB97M-V": {"on_each_member's_sign": {"agree": 3, "disagree": 0}, "on_each_pair's_order": {"agree": 3, "disagree": 0}, "mean_difference": 0.05, "mean_absolute_difference_as_percent_of_the_mean_size": 7.1, "mean_absolute_difference_in_changes_between_members_as_percent_of_their_mean_size": 14.0}, "B2GP-PLYP-D3(BJ) against ωB97M-V": {"on_each_member's_sign": {"agree": 3, "disagree": 0}, "on_each_pair's_order": {"agree": 3, "disagree": 0}, "mean_difference": 0.0367, "mean_absolute_difference_as_percent_of_the_mean_size": 4.0, "mean_absolute_difference_in_changes_between_members_as_percent_of_their_mean_size": 8.1}, "CCSD(T) against ωB97M-V": {"on_each_member's_sign": {"agree": 3, "disagree": 0}, "on_each_pair's_order": {"agree": 3, "disagree": 0}, "mean_difference": 0.00333, "mean_absolute_difference_as_percent_of_the_mean_size": 3.4, "mean_absolute_difference_in_changes_between_members_as_percent_of_their_mean_size": 6.6}}}]}